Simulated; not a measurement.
{"formula": "Sr2AlNbO6", "space_group": "Fm-3m", "property": "Seebeck coefficient against doping and temperature", "of": {"carriers": "electrons"}, "method": {"name": "Boltzmann equation at a constant relaxation time, on r²SCAN's bands with spin–orbit coupling", "program": "The DFT code and BoltzTraP2 26.3.1"}, "notes": ["BoltzTraP2 interpolated the bands from 61 k-points that symmetry leaves distinct, and misses further points near the edges by about 1 meV.", "Each mass is that of one parabolic band with as many electrons and the same conductivity or Seebeck coefficient.", "While one sign of carrier conducts, the coefficient depends on how the relaxation time changes with energy, and not on its length. The second set of values has scattering in proportion to the density of states, which in doped crystals missed measurements by more, nearly always falling short, and sometimes had the wrong sign.", "Doping only moves the Fermi level in the static crystal's bands, which is crude at 10²¹ per cm³. Phonon drag and polarons are left out, and whether the crystal can be so doped or so heated isn't calculated.", "The remaining notes are on the crystal's structure and ground state.", "In a wide-gap oxide of Ti, V, Nb, Ta, Mo or W, the gap in r²SCAN is typically 0 to 15% below the measured edge of absorption, by our tests."], "caution": "Some of these results are doubtful; see the notes after them.", "structure": {"cell": {"a": 7.788}, "sites": [["Sr", "8c", 0.25, 0.25, 0.25], ["Al", "4a", 0, 0, 0], ["Nb", "4b", 0.5, 0.5, 0.5], ["O", "24e", 0.2455, 0, 0]], "relaxed_in": "r²SCAN", "starting_structure": "a calculated one from the Materials Cloud three-dimensional crystals database, as copied in the data set Massive Atomic Diversity"}, "values": {"net_doping_per_cm3": [1e+18, 1e+19, 1e+20, 1e+21], "seebeck_coefficient_microvolt_per_K": {"300 K": [-626, -429, -242, -105], "600 K": [-743, -545, -350, -172], "900 K": [-798, -600, -402, -212]}, "seebeck_coefficient_with_scattering_by_density_of_states_microvolt_per_K": {"300 K": [-534, -338, -160, -49], "600 K": [-655, -458, -265, -110], "900 K": [-725, -526, -331, -154]}, "conductivity_over_relaxation_time_1e18_per_ohm_m_s": {"300 K": [0.023, 0.23, 2.2, 21], "600 K": [0.021, 0.21, 2.1, 19], "900 K": [0.019, 0.19, 1.9, 18]}, "fermi_level_above_the_conduction_band_bottom_eV": {"300 K": [-0.12, -0.06, 0.01, 0.12], "600 K": [-0.3, -0.18, -0.06, 0.09], "900 K": [-0.51, -0.33, -0.15, 0.05]}, "conductivity_mass_in_electron_masses": {"300 K": [1.2, 1.2, 1.3, 1.4], "600 K": [1.4, 1.4, 1.4, 1.4], "900 K": [1.5, 1.5, 1.5, 1.6]}, "seebeck_mass_in_electron_masses": {"300 K": [2.8, 2.8, 3.0, 3.8], "600 K": [3.5, 3.5, 3.5, 3.7], "900 K": [3.5, 3.5, 3.5, 3.5]}, "highest_power_factor_over_relaxation_time_1e10_W_per_m_K2_s": {"300 K": 23, "600 K": 57, "900 K": 80}, "doping_at_that_power_factor_per_cm3": {"300 K": 1e+21, "600 K": 1e+21, "900 K": 1e+21}, "seebeck_coefficient_at_that_power_factor_microvolt_per_K": {"300 K": -105, "600 K": -172, "900 K": -212}, "gap_of_these_bands_eV": 3.46}, "ground_state": {"method": "r²SCAN", "program": "dft", "energy_above_hull_meV_per_atom": 0, "magnetic_order": "none"}, "notes_on_the_results": {"notes": ["The bands have a gap of 3.46 eV, against a gap of 3.50 eV without spin–orbit coupling.", "Within 0.3 eV of their bottom, the conduction bands have minima at Γ (one valley, shared by 2 bands) and at Γ (one valley, 0.10 eV higher).", "The highest power factor is sought among the dopings of 10¹⁷ to 10²¹ per cm³ that give the coefficient the carriers' own sign, and leave the Fermi level within 0.5 eV of the gap. At 300, 600 and 900 K it is still rising at one of those limits."], "on_the_method": {"known_error": "In our only tests with gaps over 1 eV in r²SCAN, on three oxides and TiCoSb, whose gaps reach 2.2 eV, it fell short of all 14 measured coefficients, typically by a third."}}, "run_times": {"this_property": ["r²SCAN+SOC single point with band energies, 2 runs (10 atoms, 4×4×4 k-mesh): 7 s (bands at 2 k-points) and 14 s (bands at 20 k-points) on 4 vCPUs (AMD EPYC).", "r²SCAN+SOC single point with band energies (10 atoms, 4×4×4 k-mesh, bands at 59 k-points): 10 s on 16 vCPUs (AMD EPYC).", "BoltzTraP2, band interpolation and Boltzmann transport (10 atoms, 9 bands, 61 irreducible k-points): 10 s on 4 vCPUs (Intel Xeon).", "BoltzTraP2, band interpolation and search for valleys (10 atoms, 9 bands, 61 irreducible k-points): 3 s on 4 vCPUs (Intel Xeon).", "Together these used 4.9 vCPU-minutes."]}}